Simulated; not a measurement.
{"formula": "La5Ti2O12", "space_group": "C2/m", "property": "surface energy and work function", "of": {"face": "(1 1 -2)", "termination": "O, with TiO4 at 0.28 Å, O at 0.59 Å and 5 La at 1.10 Å beneath it as cut"}, "method": {"name": "r²SCAN on a slab", "program": "dft", "known_error": "In our r²SCAN tests on four faces of Fe and Ni, work functions were 0.25 to 1.0 eV too low, and Fe's mean surface energy matched measurement; other magnets' are untested."}, "notes": ["The slab was started in the crystal's magnetic order, and no other was tried at the face.", "The surface stress is rough: in our test on one face of a metal, it went from 0.8 to 1.9 N/m with the mesh and the thickness.", "The cut breaks 11.3 La–O (2.45 to 2.56 Å) and 2.3 Ti–O (2.07 Å) bonds per nm², for the two new faces together.", "The slab is bare and stoichiometric. A learned potential (PET-OMat) chose its cut and starting positions, from which r²SCAN relaxed it. A reconstruction may have been missed, and no other thickness was tried.", "The remaining notes are on the crystal's structure and ground state.", "r²SCAN can give a metal moments that are too large, or that the real one lacks, and can choose the wrong order."], "caution": "The crystal's structure or ground state is in some doubt; see the notes after the results.", "values": {"surface_energy_J_per_m2": 0.61, "work_function_eV": 5.63, "tensile_surface_stress_averaged_over_directions_N_per_m": 0.5, "outer_atoms_move_out_from_slab_middle_A": {"O": -0.11}}, "structure": {"cell": {"a": 12.854, "b": 6.072, "c": 7.732, "beta": 107.27}, "sites": [["La", "2a", 0, 0, 0], ["La", "4i", 0.3054, 0, 0.6607], ["La", "4i", 0.3105, 0, 0.1463], ["Ti", "4h", 0, 0.2366, 0.5], ["O", "4i", 0.0016, 0, 0.6699], ["O", "4i", 0.4983, 0, 0.6699], ["O", "8j", 0.1554, 0.2481, 0.0789], ["O", "8j", 0.1567, 0.2635, 0.5775]], "relaxed_in": "r²SCAN", "starting_structure": "a calculated one from the Alexandria database", "slab": {"atoms": 76, "thickness_A": 13.0, "surface_cell": {"a": 7.11, "b": 12.43, "gamma": 90.7}}}, "ground_state": {"method": "r²SCAN", "program": "dft", "energy_above_hull_meV_per_atom": 72, "magnetic_order": "ferromagnetic", "kind_of_order_is_decided_in_this_method": false}, "notes_on_the_results": {"notes": ["Another cut of this face gives 0.57 J/m², as the mean of its two sides.", "The remaining notes are on the crystal's structure and ground state.", "The magnetic order is undecided, since the lowest states are too close to rank with confidence.", "The crystal's carriers and moments are those of holes in its anions' p bands. A functional without exact exchange spreads such holes too far, and so can a hybrid on the same symmetric structure. A real crystal would probably trap them, on single anions or in bonds between two, and not be a magnetic metal."]}, "run_times": {"this_property": ["The learned potential PET-OMat, first guess at the structure, which DFT may not use (19 atoms): 8 s on 4 vCPUs (AMD EPYC).", "The learned potential PET-OMat, screening and relaxations of candidate slabs, 3 runs (at most 96 atoms): from 2.8 min (1 face) to 7.6 min (14 faces) on 16 vCPUs (AMD EPYC), summing to 14 min.", "r²SCAN relaxation in a fixed cell, 6 runs (spin-polarised, cell with vacuum): from 94 s (38 atoms, 36 k-points, 6 steps) to 10 min (76 atoms, 18 k-points, 9 steps) on 16 vCPUs (AMD EPYC), summing to 35 min.", "r²SCAN single point, 9 runs: from 64 s (19 atoms, 9×9×9 k-mesh, spin-polarised) to 8.0 min (76 atoms, 35 k-points, spin-polarised, cell with vacuum) on 16 vCPUs (AMD EPYC), summing to 31 min.", "r²SCAN single point (19 atoms, 800 k-points, spin-polarised): 7 s on one H100 GPU.", "r²SCAN single point with band energies, 2 runs (76 atoms, cell with vacuum): 2.1 min (45 k-points, bands at 14 k-points) and 8.7 min (35 k-points, bands at 17 k-points, spin-polarised) on 16 vCPUs (AMD EPYC).", "Together these used 24 vCPU-hours and 7 s of an H100.", "These runs were for 5 cuts of its faces together."]}}